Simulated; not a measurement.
{"formula": "Hf2ZrNi2Pt2As4", "space_group": "Pm", "property": "relaxed structure and formation energy", "method": {"name": "r²SCAN", "program": "our DFT code", "known_error": "On compounds other than oxides and halides in our tests, it missed measured formation enthalpies by 0.06 eV per atom and volumes by 1.6% on average. Its competing phases and elements may have used any of our builds. Put on one zero, their energies agreed within 0.13 meV per atom in nine of ten, but about one magnetic run in fifty ended in another state."}, "notes": ["A learned potential took the relaxation's first steps, and DFT finished it. No distortion of lower symmetry was looked for, except any that an order of spins or orbitals brings, so the crystal may be unstable against one.", "The values with spin–orbit coupling rest on a further run, with no atom moved. All the others leave it out. In our tests on six compounds, our DFT code and VASP differed by 0.01 eV per atom on average in the coupling's effect on the formation energy.", "The hull is built from a list of measured and predicted phases of these elements, in the same method. Most of those were relaxed by a learned potential and then loosely by DFT, which in a few left the potential's cell as it was.", "In our tests the cohesive energies of 22 transition metals missed by 0.4 eV per atom on average, and a compound carries its elements' errors in proportion.", "A label such as Hf1 counts that element's sites, in the structure's order.", "Our list of phases has no other structure of this formula, so none was compared."], "caution": "Some of these results are doubtful; see the notes after them.", "structure": {"cell": {"a": 6.524, "b": 3.867, "c": 7.419, "beta": 90.13}, "sites": [["Hf", "1a", 0, 0, 0], ["Hf", "1b", 0.4452, 0.5, 0.5014], ["Zr", "1a", 0.5164, 0, 0.1273], ["Ni", "1a", 0.6042, 0, 0.7583], ["Ni", "1b", 0.3661, 0.5, 0.8635], ["Pt", "1a", 0.1427, 0, 0.3906], ["Pt", "1b", 0.8087, 0.5, 0.2525], ["As", "1a", 0.2304, 0, 0.7133], ["As", "1a", 0.749, 0, 0.4679], ["As", "1b", 0.2266, 0.5, 0.1645], ["As", "1b", 0.7316, 0.5, 0.9009]], "relaxed_in": "r²SCAN", "before_relaxation": {"source": "a calculated one from the Open Quantum Materials Database", "space_group": "Pm", "cell": {"a": 6.536, "b": 3.888, "c": 7.486, "beta": 90.22}, "sites": [["Hf", "1a", 0, 0, 0], ["Hf", "1b", 0.4437, 0.5, 0.5013], ["Zr", "1a", 0.5165, 0, 0.1291], ["Ni", "1a", 0.6004, 0, 0.758], ["Ni", "1b", 0.3589, 0.5, 0.8648], ["Pt", "1a", 0.1386, 0, 0.3886], ["Pt", "1b", 0.8143, 0.5, 0.2535], ["As", "1a", 0.2249, 0, 0.7117], ["As", "1a", 0.7457, 0, 0.4677], ["As", "1b", 0.2267, 0.5, 0.1668], ["As", "1b", 0.7293, 0.5, 0.9017]]}}, "values": {"formation_energy_eV_per_atom": -0.848, "energy_above_hull_meV_per_atom": 88, "cohesive_energy_eV_per_atom": 5.44, "band_gap_eV": 0.0, "states_at_fermi_level_per_eV_per_atom": 0.22, "unenhanced_sommerfeld_coefficient_mJ_per_K2_per_mol_of_atoms": 0.52, "density_g_per_cm3": 11.14, "volume_Å3_per_atom": 17.02, "magnetic_order": "none", "formation_energy_with_spin_orbit_eV_per_atom": -0.836, "band_gap_with_spin_orbit_eV": 0.0, "states_at_fermi_level_with_spin_orbit_per_eV_per_atom": 0.22, "dimensions_of_bonding": 3, "is_polar": true, "nearest_neighbours_Å": {"Ni–As": 2.35, "Pt–As": 2.46, "Hf–As": 2.61, "Zr–As": 2.72, "Hf–Ni": 2.74}, "neighbours": {"Hf1": "5 As (1 at 2.61, 2 at 2.71 and 2 at 2.72 Å), 3 Pt (2 at 2.97 and 1 at 3.04 Å), 3 Ni (1 at 3.14 and 2 at 3.24 Å) and 2 Zr at 3.30 and 3.50 Å", "Hf2": "3 Ni (1 at 2.74 and 2 at 2.90 Å), 5 As (2 at 2.78, 2 at 2.86 and 1 at 2.88 Å), 3 Pt (2 at 2.88 and 1 at 3.01 Å) and 2 Zr at 3.42 Å [1 more As at 3.50 Å]", "Zr": "5 As (2 at 2.72, 2 at 2.92 and 1 at 2.94 Å), 3 Ni (1 at 2.80 and 2 at 2.92 Å), 3 Pt (2 at 2.87 and 1 at 3.13 Å) and 4 Hf (1 at 3.30, 2 at 3.42 and 1 at 3.50 Å) [1 more As at 3.59 Å]", "Ni1": "4 As (3 at 2.35 and 1 at 2.46 Å), 2 Ni at 2.60 Å, 1 Zr at 2.80 Å and 3 Hf (2 at 2.90 and 1 at 3.14 Å) [NiAs₄ tetrahedron, angles 106 to 114°]", "Ni2": "4 As (3 at 2.40 and 1 at 2.41 Å), 2 Ni at 2.60 Å, 3 Hf (1 at 2.74 and 2 at 3.24 Å) and 2 Zr at 2.92 Å [NiAs₄ tetrahedron, angles 106 to 115°]", "Pt1": "4 As (1 at 2.46, 2 at 2.62 and 1 at 2.63 Å), 3 Hf (2 at 2.88 and 1 at 3.04 Å), 2 Pt at 3.09 Å and 1 Zr at 3.13 Å", "Pt2": "4 As (2 at 2.54, 1 at 2.66 and 1 at 2.81 Å), 2 Zr at 2.87 Å, 3 Hf (2 at 2.97 and 1 at 3.01 Å) and 2 Pt at 3.09 Å", "As1": "3 Ni (2 at 2.40 and 1 at 2.46 Å), 1 Pt at 2.46 Å and 3 Hf (1 at 2.61 and 2 at 2.86 Å)", "As2": "1 Ni at 2.35 Å, 3 Pt (2 at 2.54 and 1 at 2.63 Å), 2 Hf at 2.78 Å and 1 Zr at 2.94 Å", "As3": "1 Ni at 2.41 Å, 3 Pt (2 at 2.62 and 1 at 2.81 Å), 2 Zr at 2.72 Å and 3 Hf (2 at 2.72 and 1 at 2.88 Å)", "As4": "3 Ni (2 at 2.35 and 1 at 2.40 Å), 1 Pt at 2.66 Å, 2 Hf at 2.71 Å and 2 Zr at 2.92 Å"}, "shortest_distances_of_other_pairs_Å": {"Hf–Hf": 3.87, "Zr–Zr": 3.87}, "lowest_mixture_of_other_formulas": [{"formula": "Hf3Ni3As4", "space_group": "I-43d", "share_of_atoms": 0.455, "formation_energy_eV_per_atom": -0.851, "structure_is_from": "Alexandria"}, {"formula": "Zr2NiAs2", "space_group": "P6_3/mmc", "share_of_atoms": 0.227, "formation_energy_eV_per_atom": -1.142, "structure_is_from": "the Materials Project"}, {"formula": "HfPt3", "space_group": "P6_3/mmc", "share_of_atoms": 0.182, "formation_energy_eV_per_atom": -1.15, "structure_is_from": "the Materials Project"}, {"formula": "PtAs2", "space_group": "Pa-3", "share_of_atoms": 0.136, "formation_energy_eV_per_atom": -0.592, "structure_is_from": "the Materials Project"}], "energy_above_that_mixture_meV_per_atom": 88}, "notes_on_the_results": {"notes": ["The states at the Fermi level are averaged over about 0.1 eV. Its bands overlap so little that this average may be what gives it most of them, so they and the Sommerfeld coefficient are only rough.", "Through its 5 As, Hf1 shares edges with 2 Hf, 2 Zr, 3 Ni and 3 Pt, and corners with 4 Hf (Hf–As–Hf 131 to 137°), 4 Zr, 5 Ni and 3 Pt. Through its 5 As, Hf2 shares edges with 2 Hf, 2 Zr, 3 Ni and 3 Pt, and corners with 4 Hf (Hf–As–Hf 131 to 137°), 3 Ni and 5 Pt. Through its 5 As, Zr shares edges with 4 Hf, 2 Zr, 3 Ni and 3 Pt, and corners with 4 Hf, 3 Ni and 5 Pt. Through its 4 As, Ni1 shares edges with 3 Hf, 1 Zr and 2 Ni, and corners with 3 Hf, 3 Zr, 2 Ni (Ni–As–Ni 110°) and 6 Pt. Through its 4 As, Ni2 shares edges with 3 Hf, 2 Zr and 2 Ni, and corners with 5 Hf, 2 Ni (Ni–As–Ni 107°) and 6 Pt. Through its 4 As, Pt1 shares edges with 3 Hf, 1 Zr and 2 Pt, and corners with 5 Hf, 3 Zr, 6 Ni and 2 Pt (Pt–As–Pt 95°). Through its 4 As, Pt2 shares edges with 3 Hf, 2 Zr and 2 Pt, and corners with 3 Hf, 2 Zr, 6 Ni and 2 Pt (Pt–As–Pt 99°).", "The formation energy is relative to hcp Hf, ω-Zr (lower in r²SCAN than its usual form), ferromagnetic fcc Ni, fcc Pt and black As (not its usual form).", "No lower state came from starting with parallel or opposed spins.", "It has no gap, as the valence and conduction bands overlap, by at least 0.20 eV.", "With spin–orbit coupling it has no gap, as the valence and conduction bands overlap by at least 0.21 eV. Without it there is none, as they overlap by at least 0.20 eV. The two overlaps come from different k-points, so a change in them needn't all be the coupling's."]}, "run_times": {"relaxation_and_ground_state": ["The learned potential PET-OMat, first guess at the structure, which DFT may not use (11 atoms): 7 s on 4 vCPUs (AMD EPYC).", "Our DFT code, r²SCAN single point, 5 runs (11 atoms): from 27 s (192 k-points, light settings) to 33 s (54 k-points, spin-polarised) on 4 vCPUs (AMD EPYC), summing to 2.4 min.", "Our DFT code, r²SCAN single point, 9 runs: from 15 s (11 atoms, 168 k-points, spin-polarised, light settings) to 55 s (22 atoms, 96 k-points, spin-polarised, light settings) on 16 vCPUs (AMD EPYC), summing to 4.4 min.", "Our DFT code, r²SCAN relaxation (11 atoms, 210 k-points, 6 steps): 24 s on 16 vCPUs (AMD EPYC).", "Our DFT code, r²SCAN single point with band energies, 3 runs (11 atoms, 240 k-points): from 18 s (bands at 46 k-points) to 67 s (bands at 1,109 k-points) on 16 vCPUs (AMD EPYC), summing to 2.0 min.", "Our DFT code, r²SCAN single point with band energies (11 atoms, 240 k-points, bands at 10 k-points): 46 s on 4 vCPUs (AMD EPYC).", "Our DFT code, r²SCAN single point with density of states (11 atoms, 96 k-points, 768-point k-mesh for the density of states): 19 s on 16 vCPUs (AMD EPYC).", "Our DFT code, r²SCAN+SOC single point with density of states (11 atoms, 96 k-points, 768-point k-mesh for the density of states): 69 s on 16 vCPUs (AMD EPYC).", "Our DFT code, r²SCAN+SOC single point with band energies (11 atoms, 96 k-points, bands at 16 k-points): 32 s on 16 vCPUs (AMD EPYC).", "Together these used 2.6 vCPU-hours."]}}